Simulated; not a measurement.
{"formula": "Cs2AgRuCl6", "space_group": "Fm-3m", "property": "orbital make-up of the electronic states", "method": {"name": "r²SCAN+rVV10, with Löwdin's projections of the states", "program": "our DFT code", "known_error": "In our tests on 61 crystals, our DFT code and VASP agreed within 0.05 eV on a centre and 1 point on a share nine times in ten, but another choice of orbitals often changes a share by 10 to 60% of itself, and typically moves a centre by 0.1 eV, or by 0.3 for an early metal's d and 0.7 for a metal's p."}, "notes": ["Our DFT code projects the states on free atoms' orbitals, made orthogonal by Löwdin's method, and our own script averages over energy, so counts and shares are approximate.", "A shell's centre is the mean energy of the middle 80% of its filled states, over all its element's atoms, and its marks are the means around their 10% and 90% points. Its count includes its share of the bonds, so a formally empty shell has one too.", "Energies are from the valence-band top, and states are counted down to −12 eV, or −17 for Cs 5p and Cl 3p. A shell may have gaps between its marks, so its centre is a mean and needn't be a level. Weight in a distant band can pull a mark far out, and the centre too.", "The shares of the highest filled and the lowest empty state are means over any states that are degenerate with them. Those within 0.3 eV can differ, since a flatter band nearby can outweigh that state.", "The rest of the states lies in shells that aren't named, such as most elements' outer s, or in no orbital, as between the atoms. Most metals' empty p shells aren't projected on, so their neighbours' counts and shares take in part of that weight.", "The empty d shell of Cs isn't projected on, so the other atoms' shares take in part of that weight.", "These states are calculated without spin–orbit coupling, which would split Cs 5p.", "The remaining notes are on the crystal's structure and ground state.", "Without a U, the gap in r²SCAN+rVV10 of a compound with moments on an open d shell can be several times too narrow.", "r²SCAN+rVV10 can choose the wrong magnetic order, or give one to a crystal that really has none."], "caution": "The crystal's structure or ground state is in some doubt; see the notes after the results.", "structure": {"cell": {"a": 10.142}, "sites": [["Cs", "8c", 0.25, 0.25, 0.25], ["Ag", "4a", 0, 0, 0], ["Ru", "4b", 0.5, 0.5, 0.5], ["Cl", "24e", 0.2644, 0, 0]], "relaxed_in": "r²SCAN+rVV10", "starting_structure": "a calculated one from the Alexandria database"}, "values": {"filled_shells": {"Cs 5p": {"electrons_per_atom": 6.0, "centre_eV": -7.37, "lower_mark_eV": -7.5, "upper_mark_eV": -6.7}, "Ag 4d": {"electrons_per_atom": 9.8, "centre_eV": -3.03, "lower_mark_eV": -4.7, "upper_mark_eV": -1.7}, "Ru 4d": {"electrons_per_atom": 6.6, "centre_eV": -2.21, "lower_mark_eV": -5.1, "upper_mark_eV": -0.1}, "Cl 3p": {"electrons_per_atom": 5.5, "centre_eV": -3.2, "lower_mark_eV": -5.2, "upper_mark_eV": -1.7}}, "shares_within_0.3_eV_of_the_valence_band_top_percent": {"Ru 4d": 71, "Cl 3p": 26, "Ag 4d": 1, "the rest": 3}, "shares_within_0.3_eV_of_the_conduction_band_bottom_percent": {"Ru 4d": 78, "Cl 3p": 18, "the rest": 3}, "shares_of_the_highest_filled_state_percent": {"Ru 4d": 70, "Cl 3p": 28, "the rest": 1}, "shares_of_the_lowest_empty_state_percent": {"Ru 4d": 79, "Cl 3p": 17, "Ag 4d": 1, "the rest": 4}}, "ground_state": {"method": "r²SCAN+rVV10", "program": "our DFT code", "energy_above_hull_meV_per_atom": 3, "magnetic_order": "antiferromagnetic"}, "notes_on_the_results": {"notes": ["The highest energy at which Cs 5p holds most of the states is −7.22 eV, and the next band begins 1.10 eV above that.", "The remaining notes are on the crystal's structure and ground state.", "The ground state leaves out spin–orbit coupling, which is strong on Ru, and can change or remove the moments, and with them the order and any gap."]}, "run_times": {"this_property": ["Our DFT code, r²SCAN+rVV10 single point with density of states (20 atoms, 5×5×5 k-mesh, 9×9×9 k-mesh for the density of states, spin-polarised): 36 s on 16 vCPUs (AMD EPYC)."]}}